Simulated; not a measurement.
{"material": "amorphous SiO₂/largely crystalline HfO₂ with an oxide layer of 75% Tb and 25% Ti", "family": "dipole layers between amorphous silica and largely crystalline hafnia", "design": {"dopant": "Ti", "codopant": "Tb", "share": 75}, "added_cations_1e14_per_cm2": {"Tb": 5.44, "Ti": 1.81}, "method": "Learned potentials made this structure. NEP89 quenched the two films, and PET-MAD relaxed them, and then, with every mass set to 25 u, melted the middle of the stack at 5000 K, held it at 3200 K for 4.5 ps, cooled it to 1400 K in 9 ps and then to 100 K, and relaxed it. r²SCAN in our DFT code at 500 eV (PAW, Γ point, dipole correction) then relaxed it for up to 12 steps, towards 0.12 eV/Å. Atoms tagged 0 stayed where the potentials put them, and those tagged 2 moved as one body. The undoped stacks' and crystalline oxides' values were calculated beforehand in our DFT code, with the same PAW files. A threshold shift is the vacuum step of a blank, which is the same stack with a layer of HfO₂, less this stack's. The learned potential is poor for open 4f shells, so it melted Y in place of Tb, and only the DFT relaxation tells the two apart. There Tb is trivalent, with its 4f electrons held in the core, so their levels are left out of the gap.", "check_against_measurements": "This method missed its check: for six elements, differences between mean shifts were 0.32 V off, where 0.25 was allowed and predicting no change gives 0.44. That supports a large change's direction, and not its size. The other quantities are unchecked. No measured shift was compared for Tb. Measured with Ti alone, in other stacks: about +0.25 V for 1 nm of its oxide (Maeng et al., Applied Physics Letters 96, 082905, 2010).", "limits": "There is no silicon channel, gate metal or fixed charge, and the layer was put at the interface by hand. The potentials have no explicit long-range electrostatics. PET-MAD's energies favour large dipoles more than r²SCAN's do, so it probably exaggerates differences between layers. The slab's free faces can set its gap. The melt's height is fixed by an assumed volume for each oxide, which the added thickness mostly repeats.", "note": "This is one small glass. Its step scatters from glass to glass by 0.6 to 1.2 V, depending on the layer, so only the mean of many is a prediction. A state's shares are as our DFT code divides it among the atoms, and another division would give other shares.", "caution": "Some of these results are doubtful; see the notes after them.", "zero_of_the_shifts": "The blank only adds HfO₂ to HfO₂, which should shift nothing, yet its vacuum step lies 0.26 ± 0.05 V from that of the stack with no layer, for an unknown cause. So the zero of these shifts is unsure by about that much, and those from the blank were mostly more negative than the measured ones. This layer's mean shift is negative from the blank and positive from the stack with no layer, so the calculation doesn't show which way it moves a threshold.", "threshold_shift_of_all_cells_V": {"mean": -0.257, "standard_error": 0.068, "cells": 128, "mean_from_the_stack_with_no_layer": 0.008}, "r2SCAN": {"vacuum_step_hafnia_less_silica_eV": -1.595, "slab_gap_eV": 4.112, "highest_filled_state_shares": {"O": 0.94, "Si": 0.0, "Hf": 0.02, "Tb": 0.03, "Ti": 0.01}, "lowest_empty_state_shares": {"O": 0.25, "Si": 0.0, "Hf": 0.11, "Tb": 0.02, "Ti": 0.62}, "threshold_shift_V": 0.102, "largest_force_left_eV_per_angstrom": 0.117, "dopants": {"Tb": {"effective_coordination_number": 5.38, "oxygen_bond_angstrom": 2.271, "share_of_its_oxygens_on_Si": 0.44, "share_of_its_oxygens_on_Hf": 0.56}, "Ti": {"effective_coordination_number": 4.33, "oxygen_bond_angstrom": 1.862, "share_of_its_oxygens_on_Si": 0.22, "share_of_its_oxygens_on_Hf": 0.67}}, "Si_O_Si_bridges": 42, "oxygens_on_one_Si": 12, "O_O_bonds": 0}, "HSE06_on_that_structure": {"vacuum_step_hafnia_less_silica_eV": -1.736, "slab_gap_eV": 5.157}, "structure_from_the_learned_potentials": {"cell_angstrom": [10.5, 10.5, 29.0], "elements": "O Si Si O O Si Si O O Si O O Si O O O O O Si O O O O O O O O O Si O O Si O O O Si Si O O O Si O O O Si O O Si O O Si Si Si O Si O O O O Si O O Si Si Si O Si Si O O O O Hf Hf O Hf Hf O O O Hf Hf O O O O O O O O O O Hf O O O Hf Hf Hf O O O O O O Hf O Hf O O O O O O O O O Hf Hf Hf O O O Hf O O O Hf O O Hf Hf Hf O O Hf O O Hf O O Hf O Hf Tb O Tb Tb O O O O Tb O O Ti O O O O Tb O O Ti Tb", "tags": "100010111110100100110000101010101110111100001000010111000110101000100110121112112212122212122221121221112221121211222221211111121211212222111122111111111111111111111", "positions_angstrom": [[10.246, 0.176, 9.996], [2.773, 7.508, 6.236], [5.548, 6.995, 7.04], [3.584, 1.217, 7.981], [10.08, 0.13, 16.152], [3.217, 6.475, 8.746], [9.92, 5.134, 10.751], [1.723, 2.107, 12.183], [3.457, 0.41, 10.722], [4.224, 0.276, 12.2], [7.678, 2.589, 9.446], [2.497, 7.604, 7.835], [9.427, 0.855, 14.906], [8.548, 8.969, 6.078], [0.393, 4.509, 6.814], [10.43, 9.033, 12.461], [6.854, 7.806, 7.552], [10.115, 5.268, 9.177], [3.621, 1.582, 9.582], [4.309, 6.209, 12.865], [9.142, 8.653, 8.648], [6.147, 5.694, 6.278], [2.276, 0.732, 5.848], [8.913, 0.657, 7.615], [0.21, 3.701, 11.048], [10.33, 0.14, 5.471], [2.541, 2.791, 9.86], [8.212, 4.478, 7.522], [8.933, 8.86, 13.222], [4.796, 1.503, 5.698], [7.884, 1.001, 12.007], [2.027, 4.667, 6.768], [3.188, 6.651, 10.334], [7.911, 8.858, 11.942], [4.552, 1.656, 13.014], [0.05, 9.358, 9.068], [6.143, 3.274, 9.593], [8.515, 10.196, 14.125], [5.681, 10.091, 11.892], [2.004, 7.383, 12.453], [6.69, 4.342, 6.979], [7.545, 0.778, 5.354], [4.416, 7.71, 6.084], [2.776, 3.269, 6.358], [7.205, 10.208, 11.322], [5.593, 3.934, 8.121], [2.401, 5.958, 5.8], [9.656, 5.201, 7.63], [9.346, 6.672, 7.019], [6.137, 4.168, 10.966], [8.824, 0.057, 6.083], [1.86, 3.361, 11.224], [0.7, 7.868, 11.589], [0.898, 8.363, 10.064], [1.202, 10.078, 6.176], [2.55, 5.073, 8.256], [4.798, 6.534, 8.4], [10.434, 6.435, 11.519], [5.101, 2.115, 9.926], [6.364, 1.635, 6.112], [8.422, 4.999, 11.225], [6.475, 1.238, 7.694], [7.223, 4.486, 12.167], [3.366, 1.736, 6.465], [7.773, 1.135, 8.677], [0.888, 9.844, 7.766], [3.062, 6.232, 11.899], [8.456, 7.984, 7.344], [6.737, 3.186, 5.866], [2.453, 4.713, 11.836], [7.36, 10.442, 9.725], [1.851, 8.677, 5.582], [4.511, 3.17, 19.503], [4.558, 2.111, 23.22], [4.462, 4.522, 17.94], [7.837, 3.18, 19.49], [0.935, 8.342, 19.419], [2.807, 0.963, 23.644], [5.97, 3.191, 15.289], [6.266, 9.449, 19.899], [2.805, 10.029, 22.116], [6.311, 10.027, 22.115], [7.636, 6.863, 18.588], [4.558, 3.364, 21.638], [4.454, 9.897, 17.982], [6.31, 8.654, 23.585], [9.808, 8.654, 23.596], [8.069, 8.616, 21.633], [4.466, 2.048, 17.631], [2.806, 6.216, 23.645], [0.742, 1.9, 18.285], [4.558, 0.64, 21.829], [9.806, 4.774, 22.121], [8.057, 5.892, 21.825], [6.309, 0.962, 23.643], [4.867, 7.143, 18.094], [7.895, 4.241, 15.131], [4.558, 7.362, 23.217], [3.005, 6.164, 17.475], [1.05, 8.616, 21.633], [8.06, 3.366, 21.636], [9.782, 9.859, 19.935], [9.83, 7.232, 19.846], [2.672, 0.38, 16.132], [1.057, 0.643, 21.828], [2.804, 4.775, 22.123], [4.556, 5.889, 21.83], [1.278, 3.496, 19.455], [6.273, 4.562, 19.9], [6.309, 3.404, 23.591], [2.819, 9.805, 19.989], [8.06, 0.643, 21.824], [4.117, 5.402, 15.733], [5.454, 7.865, 14.783], [1.057, 3.365, 21.641], [2.804, 8.655, 23.584], [6.308, 6.214, 23.643], [8.06, 2.11, 23.218], [6.308, 4.776, 22.12], [6.335, 0.485, 17.894], [4.559, 8.614, 21.633], [9.144, 7.632, 14.185], [2.552, 7.502, 16.088], [8.172, 8.499, 19.543], [1.134, 9.827, 18.115], [7.992, 9.71, 17.943], [9.785, 4.149, 19.836], [8.059, 7.362, 23.216], [2.645, 7.313, 19.187], [9.804, 3.402, 23.594], [9.844, 0.409, 18.062], [2.67, 0.656, 18.129], [1.054, 7.363, 23.217], [2.912, 4.548, 20.079], [9.805, 6.21, 23.645], [9.808, 10.024, 22.118], [9.808, 0.959, 23.646], [1.055, 5.89, 21.829], [4.368, 8.559, 19.505], [6.165, 1.926, 19.559], [1.389, 4.909, 17.95], [6.268, 5.66, 17.891], [2.808, 3.405, 23.596], [1.057, 2.109, 23.223], [2.332, 1.411, 14.212], [7.802, 3.312, 13.142], [4.049, 9.262, 15.602], [6.566, 1.404, 14.029], [3.394, 9.998, 13.384], [7.829, 4.25, 17.769], [8.278, 1.668, 18.285], [6.852, 5.465, 13.421], [9.639, 5.688, 18.095], [6.705, 5.694, 15.948], [2.827, 2.067, 19.639], [5.321, 6.2, 14.466], [0.074, 1.268, 13.858], [0.148, 7.463, 17.428], [9.577, 5.198, 15.708], [8.443, 2.098, 15.273], [10.048, 1.429, 11.686], [2.94, 3.063, 15.404], [5.98, 0.292, 15.952], [4.401, 3.455, 16.212], [0.32, 7.053, 15.375]]}, "structure_after_r2SCAN": {"cell_angstrom": [10.5, 10.5, 29.0], "elements": "O Si Si O O Si Si O O Si O O Si O O O O O Si O O O O O O O O O Si O O Si O O O Si Si O O O Si O O O Si O O Si O O Si Si Si O Si O O O O Si O O Si Si Si O Si Si O O O O Hf Hf O Hf Hf O O O Hf Hf O O O O O O O O O O Hf O O O Hf Hf Hf O O O O O O Hf O Hf O O O O O O O O O Hf Hf Hf O O O Hf O O O Hf O O Hf Hf Hf O O Hf O O Hf O O Hf O Hf Tb O Tb Tb O O O O Tb O O Ti O O O O Tb O O Ti Tb", "tags": "100010111110100100110000101010101110111100001000010111000110101000100110121112112212122212122221121221112221121211222221211111121211212222111122111111111111111111111", "positions_angstrom": [[10.171, 0.166, 9.994], [2.773, 7.508, 6.236], [5.548, 6.995, 7.04], [3.584, 1.217, 7.981], [9.972, -0.298, 15.805], [3.217, 6.475, 8.746], [9.856, 5.138, 10.719], [1.517, 2.02, 12.053], [3.348, 0.269, 10.556], [4.114, -0.042, 11.986], [7.674, 2.554, 9.482], [2.497, 7.604, 7.835], [9.256, 0.528, 14.661], [8.548, 8.969, 6.078], [0.393, 4.509, 6.814], [10.367, 8.817, 12.551], [6.854, 7.806, 7.552], [10.115, 5.268, 9.177], [3.566, 1.543, 9.561], [4.326, 6.05, 12.736], [9.142, 8.653, 8.648], [6.147, 5.694, 6.278], [2.276, 0.732, 5.848], [8.913, 0.657, 7.615], [0.109, 3.703, 10.999], [10.33, 0.14, 5.471], [2.503, 2.761, 9.827], [8.212, 4.478, 7.522], [8.776, 8.602, 13.051], [4.796, 1.503, 5.698], [7.609, 0.82, 11.94], [2.027, 4.667, 6.768], [3.15, 6.615, 10.326], [7.885, 8.677, 11.685], [4.4, 1.3, 12.863], [0.05, 9.358, 9.068], [6.093, 3.199, 9.561], [8.276, 9.908, 13.941], [5.546, 9.75, 11.632], [1.983, 7.254, 12.454], [6.69, 4.342, 6.979], [7.545, 0.778, 5.354], [4.416, 7.71, 6.084], [2.776, 3.269, 6.358], [7.089, 10.013, 11.159], [5.593, 3.934, 8.121], [2.401, 5.958, 5.8], [9.656, 5.201, 7.63], [9.346, 6.672, 7.019], [6.103, 4.052, 10.94], [8.824, 0.057, 6.083], [1.747, 3.299, 11.162], [0.695, 7.792, 11.592], [0.88, 8.353, 10.09], [1.202, 10.078, 6.176], [2.55, 5.073, 8.256], [4.798, 6.534, 8.4], [10.41, 6.374, 11.537], [5.06, 2.039, 9.915], [6.364, 1.635, 6.112], [8.308, 5.113, 11.035], [6.475, 1.238, 7.694], [7.294, 4.343, 12.012], [3.366, 1.736, 6.465], [7.773, 1.135, 8.677], [0.888, 9.844, 7.766], [3.026, 6.118, 11.857], [8.456, 7.984, 7.344], [6.737, 3.186, 5.866], [2.374, 4.623, 11.801], [7.31, 10.374, 9.605], [1.851, 8.677, 5.582], [4.301, 2.657, 19.124], [4.378, 1.546, 22.844], [4.262, 4.057, 17.615], [7.663, 2.65, 19.103], [0.764, 7.832, 19.063], [2.627, 0.398, 23.268], [5.854, 2.875, 14.989], [6.115, 8.942, 19.504], [2.625, 9.464, 21.74], [6.13, 9.462, 21.738], [7.458, 6.283, 18.36], [4.378, 2.799, 21.262], [4.265, 9.41, 17.636], [6.13, 8.089, 23.208], [9.628, 8.088, 23.22], [7.889, 8.051, 21.257], [4.133, 1.642, 17.253], [2.625, 5.65, 23.269], [0.559, 1.411, 17.928], [4.378, 0.075, 21.453], [9.625, 4.209, 21.744], [7.877, 5.327, 21.449], [6.129, 0.397, 23.267], [4.705, 6.643, 17.781], [7.836, 3.883, 14.918], [4.377, 6.797, 22.84], [2.835, 5.677, 17.15], [0.869, 8.051, 21.257], [7.88, 2.801, 21.26], [9.628, 9.316, 19.578], [9.678, 6.689, 19.559], [2.479, -0.036, 15.813], [0.877, 0.078, 21.451], [2.624, 4.21, 21.747], [4.376, 5.324, 21.454], [1.09, 2.978, 19.097], [6.091, 4.002, 19.53], [6.129, 2.839, 23.215], [2.638, 9.278, 19.64], [7.88, 0.078, 21.448], [4.076, 5.038, 15.475], [5.464, 7.56, 14.698], [0.876, 2.8, 21.264], [2.623, 8.09, 23.208], [6.127, 5.649, 23.267], [7.88, 1.545, 22.842], [6.127, 4.211, 21.744], [6.251, -0.116, 17.64], [4.378, 8.049, 21.257], [8.841, 7.332, 13.974], [2.35, 7.051, 15.796], [8.036, 7.941, 19.19], [0.993, 9.343, 17.771], [7.883, 9.136, 17.566], [9.595, 3.602, 19.479], [7.879, 6.797, 22.84], [2.476, 6.811, 18.838], [9.623, 2.837, 23.218], [9.719, -0.124, 17.724], [2.518, 0.181, 17.804], [0.874, 6.798, 22.841], [2.733, 4.026, 19.706], [9.624, 5.645, 23.269], [9.628, 9.459, 21.742], [9.627, 0.394, 23.269], [0.875, 5.326, 21.453], [4.186, 8.058, 19.139], [5.958, 1.398, 19.125], [1.206, 4.439, 17.625], [6.078, 5.154, 17.592], [2.627, 2.84, 23.22], [0.876, 1.544, 22.846], [2.127, 1.034, 13.928], [8.142, 3.195, 12.815], [3.797, 8.8, 15.262], [6.364, 0.995, 13.915], [3.253, 9.627, 13.098], [7.675, 3.709, 17.378], [8.125, 1.092, 17.992], [6.825, 5.123, 13.336], [9.479, 5.196, 17.778], [6.688, 5.369, 15.741], [2.632, 1.543, 19.345], [5.325, 5.904, 14.327], [-0.138, 1.016, 13.618], [-0.088, 7.09, 17.184], [9.496, 4.866, 15.45], [8.291, 1.764, 15.078], [9.724, 1.577, 11.593], [2.759, 2.759, 15.027], [5.814, -0.13, 15.723], [4.228, 3.045, 15.87], [0.096, 6.78, 15.094]]}, "notes_on_the_results": {"known_limit": "Where our DFT code holds a lanthanide's 4f shell in the core, it uses pslibrary's PAW files with an added f projector. That projector was set by agreement with VASP, so a repeat in VASP isn't wholly independent. "}, "run_times": ["melt and quench of 2 cells with the learned potential PET-MAD, 64 runs (165 atoms): 2,053 to 5,616 s each on 4 vCPUs (AMD EPYC, Intel Xeon).", "r²SCAN relaxation in our DFT code, 128 runs (165 atoms): 130 to 933 s each on 16 vCPUs (AMD EPYC, Intel Xeon).", "HSE06 single point in our DFT code, 4 runs (165 atoms): 661 to 766 s each on 16 vCPUs (AMD EPYC)."]}